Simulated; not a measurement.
{"formula": "CaFeNb2N4", "space_group": "Cmcm", "property": "band gap", "method": {"name": "HSE06, without phonons or spin–orbit coupling", "program": "dft", "known_error": "In our tests HSE06 left no gap in two magnets that are measured to have one of about 1 eV or more."}, "notes": ["The calculation keeps the crystal's symmetry, so it could miss a gap that needs orbitals or charges to order, or atoms to pair.", "The remaining notes are on the crystal's structure and ground state.", "r²SCAN can give a metal moments that are too large, or that the real one lacks, and can choose the wrong order."], "caution": "The crystal's structure or ground state is in some doubt; see the notes after the results.", "structure": {"cell": {"a": 3.125, "b": 10.7, "c": 10.813}, "sites": [["Ca", "4c", 0, 0.1066, 0.25], ["Fe", "4c", 0, 0.8405, 0.25], ["Nb", "8f", 0, 0.3694, 0.0481], ["N", "4a", 0, 0, 0], ["N", "4c", 0, 0.4405, 0.25], ["N", "8f", 0, 0.2717, 0.6115]], "relaxed_in": "r²SCAN", "starting_structure": "a calculated one from the Alexandria database"}, "values": {"band_gap_eV": 0.0}, "ground_state": {"method": "r²SCAN", "program": "dft", "energy_above_hull_meV_per_atom": 34, "band_gap_eV": 0.0, "magnetic_order": "antiferromagnetic"}, "notes_on_the_results": {"notes": ["The valence and conduction bands overlap, by at least 0.18 eV.", "The remaining notes are on the crystal's structure and ground state.", "A non-collinear magnetic order, of which none was calculated, is likely to be lower.", "In its magnetic order, a distortion shifts atoms by up to 0.01 Å, which is averaged out in the structure that is given.", "The ground state's bands, in r²SCAN, touch or overlap only slightly, and that functional can close a real gap."]}, "run_times": {"this_property": ["HSE06 single point with band energies, 2 runs (32 atoms, 60 k-points, bands at 13 k-points, spin-polarised): 3.6 to 3.7 min each on 32 vCPUs.", "PBEsol+U single point, 5 runs (32 atoms, 8 k-points, spin-polarised): 15 to 22 s each on 4 vCPUs (AMD EPYC), summing to 88 s.", "PBEsol+U search for the lowest filling of the orbitals (32 atoms, 8 k-points, spin-polarised, light settings): 8.3 min on 4 vCPUs (AMD EPYC).", "Together these used 4.5 vCPU-hours."]}}